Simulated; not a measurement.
{"formula": "Y2Ir2In", "space_group": "C2/c", "property": "relaxed structure and formation energy", "method": {"name": "r²SCAN", "program": "dft", "known_error": "On alloys and other crystals with few anions or none in our tests, it missed measured formation enthalpies by 0.05 eV per atom and volumes by 1.5% on average. Its competing phases and elements may have used any of our builds. Put on one zero, their energies agreed within 0.13 meV per atom in nine of ten, but about one magnetic run in fifty ended in another state."}, "notes": ["A learned potential took the relaxation's first steps, and DFT finished it. No distortion of lower symmetry was looked for, except any that an order of spins or orbitals brings, so the crystal may be unstable against one.", "The values with spin–orbit coupling rest on a further run, with no atom moved. All the others leave it out.", "The hull is built from a list of measured and predicted phases of these elements, in the same method. Most of those were relaxed by a learned potential and then loosely by DFT, which in a few left the potential's cell as it was.", "In our tests the cohesive energies of 22 transition metals missed by 0.4 eV per atom on average, and a compound carries its elements' errors in proportion.", "The states at the Fermi level are averaged over about 0.1 eV.", "The formation energy is relative to hcp Y (ferromagnetic in r²SCAN, unlike the real metal; the moments lower that metal by about 40 meV per Y atom), fcc Ir and tetragonal In."], "values": {"formation_energy_eV_per_atom": -0.851, "energy_above_hull_meV_per_atom": 0, "cohesive_energy_eV_per_atom": 5.83, "band_gap_eV": 0.0, "states_at_fermi_level_per_eV_per_atom": 0.72, "unenhanced_sommerfeld_coefficient_mJ_per_K2_per_mol_of_atoms": 1.7, "density_g_per_cm3": 10.36, "volume_Å3_per_atom": 21.7, "magnetic_order": "none", "formation_energy_with_spin_orbit_eV_per_atom": -0.842, "band_gap_with_spin_orbit_eV": 0.0, "states_at_fermi_level_with_spin_orbit_per_eV_per_atom": 0.74, "dimensions_of_bonding": 3, "is_polar": false, "nearest_neighbours_Å": {"Ir–Ir": 2.48, "Ir–In": 2.74, "Y–Ir": 2.93}, "neighbours": {"Y": "6 Ir at 2.93 to 3.31 Å, 4 In (2 at 3.30, 1 at 3.36 and 1 at 3.46 Å) and 5 Y at 3.57 to 3.80 Å", "Ir": "1 Ir at 2.48 Å, 2 In at 2.74 and 2.77 Å and 6 Y at 2.93 to 3.31 Å", "In": "4 Ir (2 at 2.74 and 2 at 2.77 Å) and 8 Y (4 at 3.30, 2 at 3.36 and 2 at 3.46 Å)"}, "lowest_mixture_of_other_formulas": [{"formula": "YIrIn", "space_group": "P-62m", "share_of_atoms": 0.6, "formation_energy_eV_per_atom": -0.803, "structure_is_by_analogy": true}, {"formula": "Y4Ir3", "space_group": "R-3m", "share_of_atoms": 0.28, "formation_energy_eV_per_atom": -0.859, "structure_is_from": "Alexandria"}, {"formula": "YIr2", "space_group": "Fd-3m", "share_of_atoms": 0.12, "formation_energy_eV_per_atom": -0.872, "structure_is_from": "the Materials Project"}], "energy_above_that_mixture_meV_per_atom": -24}, "structure": {"cell": {"a": 10.177, "b": 5.476, "c": 8.151, "beta": 107.16}, "sites": [["Y", "8f", 0.145, 0.1587, 0.1469], ["Ir", "8f", 0.1426, 0.3455, 0.5125], ["In", "4e", 0, 0.6523, 0.25]], "relaxed_in": "r²SCAN", "before_relaxation": {"source": "a calculated one from the Alexandria database", "space_group": "C2/c", "cell": {"a": 10.221, "b": 5.495, "c": 8.198, "beta": 107.13}, "sites": [["Y", "8f", 0.1454, 0.1591, 0.1477], ["Ir", "8f", 0.1417, 0.3464, 0.5116], ["In", "4e", 0, 0.6569, 0.25]]}}, "notes_on_the_results": {"notes": ["Another structure of this formula, one from OQMD in space group Immm, lies 3 meV per atom above the crystal, which counts as a tie, and has nearly the same volume.", "No lower state came from starting with parallel or opposed spins."]}, "run_times": {"relaxation_and_ground_state": ["The learned potential PET-MAD, first guess at the structure, which DFT may not use (10 atoms): 9 s on 4 vCPUs (Intel Xeon).", "r²SCAN single point, 2 runs (10 atoms): 14 s (192 k-points, light settings) and 31 s (48 k-points, spin-polarised) on 4 vCPUs (AMD EPYC).", "r²SCAN single point, 9 runs: from 8 s (10 atoms, 192 k-points, spin-polarised, light settings) to 23 s (20 atoms, 96 k-points, spin-polarised, light settings) on 16 vCPUs (AMD EPYC), summing to 2.2 min.", "r²SCAN relaxation (10 atoms, 192 k-points, 6 steps): 15 s on 16 vCPUs (AMD EPYC).", "r²SCAN single point with band energies (10 atoms, 200 k-points, bands at 297 k-points): 18 s on 16 vCPUs (AMD EPYC).", "r²SCAN single point with density of states (10 atoms, 98 k-points, 784-point k-mesh for the density of states): 13 s on 16 vCPUs (AMD EPYC).", "r²SCAN+SOC single point with density of states (10 atoms, 98 k-points, 784-point k-mesh for the density of states): 46 s on 16 vCPUs (AMD EPYC).", "Together these used 63 vCPU-minutes."]}}